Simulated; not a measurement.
{"formula": "Ba2CuIO6", "space_group": "I4/mmm", "property": "Bader charges", "method": {"name": "r²SCAN, with Bader's analysis of the density", "program": "our DFT code", "known_error": "In our tests on over 100 crystals, our DFT code's and VASP's mean charges of an element differed by 0.01 e in the median, and by about 0.3 e at most, in perchlorates, where our DFT code's match a calculation with all the electrons."}, "notes": ["A Bader charge is not an oxidation state: in a salt it's usually smaller, and in an alloy it also counts how the atoms share the space.", "Our own script averages the atoms' charges, and gives any maximum of the density on a bond between two like atoms of a non-metal or metalloid to those atoms.", "Electrons between the atoms, as in an electride, count as an atom's unless the density has a maximum there.", "The values leave out spin–orbit coupling.", "The remaining notes are on the crystal's structure and ground state.", "Without a U, r²SCAN can turn an insulating oxide or halide with moments into a metal.", "r²SCAN can give a metal moments that are too large, or that the real one lacks, and can choose the wrong order."], "caution": "The crystal's structure or ground state is in some doubt; see the notes after the results.", "structure": {"cell": {"a": 5.833, "c": 8.157}, "sites": [["Ba", "4d", 0, 0.5, 0.25], ["Cu", "2a", 0, 0, 0], ["I", "2b", 0, 0, 0.5], ["O", "4e", 0, 0, 0.2617], ["O", "8h", 0.2649, 0.2649, 0]], "relaxed_in": "r²SCAN", "starting_structure": "a calculated one from the Open Quantum Materials Database"}, "values": {"mean_charges_e": {"Ba": 1.61, "Cu": 1.01, "I": 3.23, "O": -1.24}, "mean_basin_volumes_Å3": {"Ba": 21.7, "Cu": 10.0, "I": 9.3, "O": 12.7}}, "ground_state": {"method": "r²SCAN", "program": "our DFT code", "energy_above_hull_meV_per_atom": 62, "magnetic_order": "ferromagnetic", "kind_of_order_is_decided_in_this_method": false}, "notes_on_the_results": {"notes": ["The remaining notes are on the crystal's structure and ground state.", "The magnetic order is undecided, since no order with opposed spins was tried."]}, "run_times": {"this_property": ["Our DFT code, r²SCAN single point with Bader charges (10 atoms, 9×9×9 k-mesh, spin-polarised): 33 s on 16 vCPUs (Intel Xeon)."]}}